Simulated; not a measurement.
{"formula": "La2MoO6", "space_group": "I4_1/acd", "property": "point defect", "of": {"defect": "Nb on Mo's site"}, "method": {"name": "r²SCAN supercell at one k-point, searched from several starting structures in PBEsol, corrected for its size, and set against HSE06's band edges", "program": "VASP 6.6.1, with our DFT code for the band edges and the permittivity, and pydefect 0.10.1 for the correction", "known_error": "Twenty-four acceptors' levels were 0.26 eV from measured ones on average, and mostly too deep; formation energies were 0.5 eV off for Schottky and Frenkel pairs, nearly all in halides, and a like calculation of neutral oxygen vacancies was 0.8 eV off."}, "notes": ["Charges from +1 to −1 were calculated, in a supercell of 144 atoms whose images lie 11.6 Å apart. There, at one mean-value k-point, away from Γ, VASP relaxed nine defect structures with PBEsol, and then, with r²SCAN, the best at each charge that the defect held. A relaxation stops, often at its first step in the second functional, once it is predicted to gain under 4 meV more in the first or 8 meV in the second, and that gain is counted. One that runs out of steps may have up to 50 meV left. The size correction (after Kumagai and Oba) uses a static permittivity of 13.6 to 15.5 by axis.", "This Nb has no valence electron left to give once the defect's charge is −1, so at +1 the further holes are on the host's atoms. Only the nearest neighbours are listed, so longer bonds may be left out.", "The remaining notes are on the crystal's structure and ground state.", "In a wide-gap oxide of Ti, V, Nb, Ta, Mo or W, the gap in r²SCAN is typically 0 to 15% below the measured edge of absorption, by our tests."], "caution": "Some of these results are doubtful; see the notes after them.", "values": {"stable_charges": null, "transition_levels": null}, "structure": {"origin_choice": 2, "cell": {"a": 5.8, "c": 32.116}, "sites": [["La", "16d", 0, 0.25, 0.0385], ["Mo", "8a", 0, 0.25, 0.375], ["O", "16e", 0.2439, 0, 0.25], ["O", "32g", 0.1667, 0.0816, 0.8398]], "relaxed_in": "r²SCAN", "starting_structure": "a calculated one from the Materials Project"}, "ground_state": {"method": "r²SCAN", "program": "our DFT code", "energy_above_hull_meV_per_atom": 0, "magnetic_order": "none"}, "notes_on_the_results": {"notes": ["The band edges are HSE06's, by our DFT code, 4.0 eV apart. Aligned by the mean electrostatic potential, HSE06's valence-band top lies 0.62 eV below r²SCAN's, and its conduction-band bottom 0.33 eV above r²SCAN's, whose gap is 3.05 eV with the supercell's settings. Unless it is said below, a deep level stays put while those edges move, so its depth changes by that edge's shift.", "The defect's levels aren't settled, since at a charge of 0 a run didn't finish or didn't settle.", "The study goes on without counting those runs of the defect, so none of the numbers below is settled. As the Fermi level rises through the gap, the defect's charge goes from +1 to −1. (+1/−1) lies 0.94 eV above the valence-band top and 3.06 eV below the conduction-band bottom. It takes more than one electron at once, but there the charge 0 lies 0.04 eV higher with its hole self-trapped (and its self-interaction taken out), so near that a negative U isn't shown. A missing state could only deepen the acceptor level.", "At a charge of −1, it has 4 O at 1.87 to 1.94 Å, where Mo had 4 O at 1.78 Å. At a charge of +1, it has 4 O at 1.83 to 2.03 Å, where Mo had 4 O at 1.78 Å, and lies 0.4 Å off the site, and 4 O atoms have moved 0.7 to 0.8 Å off their sites, and two O have formed a bond of 1.48 Å.", "Formation energy, not settled: 1.02 eV with the Fermi level in mid-gap (1.13 eV at the valence-band top and −0.98 eV at the conduction-band bottom), under the conditions of growth that favour the defect most, with chemical potentials, counted from the elements at 0 K, of −8.39 eV for Nb and −6.51 eV for Mo, in equilibrium with O₂ gas at 1000 K and 1 bar, solid LaNbO₄ from the Materials Project and solid La₃NbO₇ from the Materials Project. Where the energy is below zero, the defect would form until it had moved the Fermi level.", "At a charge of 0 the defect can capture an electron from the conduction-band bottom, which frees 3.09 eV. Its luminescence isn't settled, since its levels aren't, so these numbers are only for information. The atoms then move, by 6.0 amu^½ Å in mass-weighted distance, and give 1.23 eV to phonons, so the emission peaks at 1.86 eV. Of that relaxation, 0.27 eV is the correction for the cell's size, mostly for the ions' polarisation beyond it. The motion and its forces are only those within the cell. By the forces that set off that motion, the phonons' mean energy is 50 meV, and so the Huang–Rhys factor is 24. That makes the band 0.58 eV wide at half its height in the cold, and 0.68 eV at 300 K. The two states' parabolas cross 0.71 eV up, which is the classical barrier to capture without light. Any error in HSE06's gap passes into these energies. This capture is at the level (0/−1), 0.91 eV above the valence-band top and 3.09 eV below the conduction-band bottom. That isn't among the levels above, since the state at a charge of 0 misses being stable by 0.04 eV where it comes nearest. In that state the hole traps itself. 60% of its orbital is on one O, with 31% in all on two more O nearby. The first O's bond to Nb, of 1.87 Å, lengthens by 0.10 Å, and its 2 bonds to La, of 2.64 Å, lengthen by 0.04 Å. Farther out, two O at 2.76 to 2.90 Å move most, by 0.38 to 0.48 Å.", "At a charge of 0 at least one starting structure didn't settle, or rearranged the whole cell, and is left out. Where Nb has a partly filled d or f shell, its levels are less sure, since r²SCAN misplaces such a shell."]}, "run_times": {"this_property": ["Our DFT code, r²SCAN single point (36 atoms, 25 k-points): 23 s on 4 vCPUs (AMD EPYC).", "Our DFT code, HSE06 single point with band energies (36 atoms, 25 k-points, bands at 3 k-points): 5.9 min on 16 vCPUs (AMD EPYC).", "Our DFT code, r²SCAN single point with band energies (36 atoms, 49 k-points, bands at 4 k-points): 15 s on 16 vCPUs (AMD EPYC).", "Our DFT code, r²SCAN DFPT Γ-point phonons, permittivity and Born charges with their ground state (36 atoms, 25 k-points, further k-points of its own for the field's response): 2.3 min on 16 vCPUs (AMD EPYC).", "pydefect, finite-size charge corrections, 20 runs: 2 to 5 s each on 4 vCPUs, summing to 61 s.", "Its runs, timed or not, include those on the perfect crystal, and any on an element, but not those behind its hull of competing phases."]}}